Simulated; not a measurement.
{"fragment": "cyclo[C(C)CCHCHCH]", "formula": "C6H3", "face": "NiSi(111)", "about": "Part of a network of reactions for the thermal atomic layer deposition of NiSi on itself. The slab was cut from the crystal at rev-vdW-DF2's lattice (a = 5.156, b = 3.364, c = 5.600 Å), and is 8.2 Å thick, with its lowest 57% of atoms held and Ni and Si outermost. In rev-vdW-DF2 it had the lowest surface energy, by only 1 to 3%, of 39 endings of 9 low-index faces that aren't polar, each in its smallest cell, at chemical potentials midway between those of the film's equilibria with its two neighbouring solids. In rev-vdW-DF2's tests of this slab with Cl, CO and an adatom, a finer k-mesh than the energies' moved an energy of adsorption by up to 0.01 eV (0.8%), a wider cell (where the site was the same) by 0.009 eV (0.7%), and more held layers by 0.03 eV (2.3%), where the percentages are of those energies' mean size.", "method": "Plane-wave PAW DFT. rev-vdW-DF2 made the structures and vibrations, from starts that learned potentials proposed, and r²SCAN+rVV10, optB88-vdW and RPBE are single points on those structures. optB88-vdW is close kin to rev-vdW-DF2, so their agreement shows little, and RPBE has no dispersion, so it binds large fragments too weakly. A star marks what is adsorbed. Each fragment is alone in its cell on a clean face, where a film that grows is crowded and rough. Energies are electronic, with no zero-point energy unless they say so. The slab is Ni42Si48, with its lowest 51 atoms held, in a cell of 1.16 nm² by 25 Å, with a dipole correction. Its k-mesh is 2×2 shifted for structures and 3×3 shifted for energies, which are extrapolated from a Gaussian smearing of 0.2 eV. Each energy had a search for lower electronic states. rev-vdW-DF2's also tested for a magnet, and the other methods have spin only where it found one. Free molecules and solids were relaxed in rev-vdW-DF2 too, in cells and meshes of their own, and each method has one cutoff for them and the slab. Atoms count as bonded within 1.22 times the sum of their covalent radii plus 0.1 Å, and hollows of different stacking aren't told apart. Wavenumbers are with the slab held still, so by the reduced mass the stretch of a bond to one of its atoms is too low, by up to about half where that atom is much the lighter.", "search": "The learned potential PET-MAD relaxed 112 starts, which were made by docking it at random sites. It then tried 96 changes to the lowest. Another learned potential relaxed 144 more starts. DFT relaxed 5 of the proposed structures.", "known_errors": ["Against 9 binding energies of H, O and small molecules on Ru, Rh and Ir, derived from measurements, the mean absolute error was 0.33 eV (29% of the mean size) in rev-vdW-DF2, 0.49 (43%) in r²SCAN+rVV10, 0.33 (29%) in optB88-vdW and 0.29 (25%) in RPBE. In rev-vdW-DF2, all of them were too strong. RPBE's error is mostly that of NH₃ and two alkanes, which it binds too weakly or not at all. In rev-vdW-DF2, 7 differences between them of over 0.2 eV (0.61 on average) were 25% off, and 100% had the right sign. So rev-vdW-DF2 missed our pass mark (0.2 eV and 25%, with differences under 50% off and 85% right in sign). Trends between faces are barely tested. No measured case had a halogen, a precursor or a large ligand, or was on Mo or a compound.", "A random 75 early fragments were searched again, about three times as hard and from another seed. In rev-vdW-DF2 that found a state over 0.1 eV lower (3% of a mean formation energy) in 6 of them, by at most 0.8 eV. The larger ones among them had had about 50 to 65 starts on PET-MAD, where later ones have 112."], "first_starts_that_became_something_else_on_PET-MAD": {"cyclo[CCCCHCHCH]*": 2, "cyclo[C(C)CCHCHC]* + H*": 2, "[C]1[CH][CH][CH]2[C][C]12*": 1, "[C]1[C]2[CH][CH][CH][C]12*": 1}, "formation_energy_eV": {"reaction": "6 CH4(g) → cyclo[C(C)CCHCHCH]* + 10.5 H2(g)", "rev-vdW-DF2": 7.19, "r²SCAN+rVV10": 7.81, "optB88-vdW": 7.28, "RPBE": 9.05, "range": "1.86 eV, 24% of their mean size (0.62 eV without RPBE)", "signs": "agree"}, "in_rev-vdW-DF2": {"bonded": "C to 1 Ni and 2 Si; C to 1 Ni; C to 1 Ni and 1 Si; C to 1 Si", "bonds_to_the_slab_Å": {"C1–Si(s)": [1.85, 1.87], "C1–Ni(s)": [2.07], "C2–Ni(s)": [2.2], "C3–Si(s)": [1.86], "C3–Ni(s)": [2.25], "C4–Si(s)": [2.01]}, "own_bonds_Å": {"C1–C2": 1.44, "C2–C3": 1.43, "C3–C4": 1.5, "C4–H5": 1.1, "C4–C6": 1.48, "C6–H7": 1.09, "C2–C8": 1.46, "C6–C8": 1.36, "C8–H9": 1.09}, "bader_charge_e": -2.79, "bader_charges_e": {"C1": -1.52, "C2": -0.04, "C3": -0.79, "C4": -0.51, "H5": 0.05, "C6": -0.04, "H7": 0.05, "C8": -0.05, "H9": 0.05}, "work_function_eV": {"clean": 4.92, "with_it": 4.38}, "d_band_centre_of_the_bonded_atoms_when_clean_eV": -2.02, "largest_move_of_a_slab_atom_Å": 1.61, "poses_and_their_eV_above_it_on_the_structures_mesh": [["C to 1 Ni and 2 Si; C to 1 Ni; C to 1 Ni and 1 Si; C to 1 Si", 0.0], ["C to 1 Ni and 2 Si; C to 1 Si; C to 1 Ni and 1 Si", 0.14], ["C to 1 Ni and 2 Si; C to 1 Si (×2); C to 1 Ni and 1 Si", 0.15], ["C to 1 Ni and 2 Si; C to 1 Ni; C to 1 Si (×2)", 0.25], ["C to 1 Ni and 2 Si; C to 1 Ni; C to 2 Si", 0.33]], "structure_Å": "C1 0.00 0.00 0.74; C2 1.21 -0.31 1.45; C3 1.90 -1.54 1.18; C4 3.29 -1.40 1.74; H5 3.66 -2.25 2.34; C6 3.28 -0.09 2.43; H7 4.13 0.30 2.99; C8 2.09 0.54 2.25; H9 1.82 1.53 2.61; Si(s) -1.14 -1.14 -0.22; Ni(s) 1.37 -0.50 -0.74; Si(s) -0.49 1.54 -0.16; Si(s) 1.24 -2.90 0.09; Si(s) 4.42 -1.49 0.07"}, "notes_on_the_results": {"doubts": ["It moves an atom of the slab by 1.61 Å, so it doesn't simply lie on the face as that was cut."]}, "run_times": ["a search for a fragment's poses with the learned potential PET-MAD (99 atoms): 1,190 s on 16 vCPUs (AMD EPYC).", "relaxations with a learned potential, and not DFT (99 atoms): 26 s on one shared H100.", "rev-vdW-DF2 relaxation of a slab, 6 runs (90 to 99 atoms): 40 to 231 s each on 16 vCPUs (AMD EPYC).", "rev-vdW-DF2 single point on a slab, with a search for lower electronic states, 3 runs (90 to 99 atoms): 27 to 422 s each on 16 vCPUs (AMD EPYC).", "r²SCAN+rVV10 single point on a slab, with a search for lower electronic states, 2 runs (90 to 99 atoms): 126 to 207 s each on 16 vCPUs (AMD EPYC).", "optB88-vdW single point on a slab, with a search for lower electronic states, 2 runs (90 to 99 atoms): 44 to 86 s each on 16 vCPUs (AMD EPYC).", "RPBE single point on a slab, with a search for lower electronic states, 2 runs (90 to 99 atoms): 29 to 57 s each on 16 vCPUs (AMD EPYC).", "rev-vdW-DF2 force constants of an adsorbate by finite differences in the DFT code, 2 runs (99 atoms): 719 to 750 s each on 16 vCPUs (AMD EPYC)."]}